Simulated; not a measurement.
{"formula": "Ba2Mg3Pt2", "space_group": "C2/m", "property": "electric field gradients and quadrupole couplings", "method": {"name": "r²SCAN", "program": "dft", "known_error": "These runs use's own PAW data, which differ from the ground state's."}, "notes": ["The gradients are for atoms at rest. Vzz is the tensor's principal value of largest size. A coupling is the size of eQVzz/h, for the isotope's tabulated quadrupole moment Q (Stone, IAEA, INDC(NDS)-0833, 2021). A site's number counts its element's sites in the structure's order.", "Spin–orbit coupling is left out, which can move the gradients at and beside Pt. In our tests it moved some heavy elements' by next to nothing, and Bi's in Bi₂Se₃ by over half.", "We haven't compared a gradient at Pt with measurement, so the known error doesn't cover it."], "caution": "Some of these results are doubtful; see the notes after them.", "structure": {"cell": {"a": 11.782, "b": 4.367, "c": 8.169, "beta": 117.61}, "sites": [["Ba", "4i", 0.3613, 0, 0.2252], ["Mg", "2a", 0, 0, 0], ["Mg", "4i", 0.1547, 0, 0.427], ["Pt", "4i", 0.3617, 0, 0.7837]], "relaxed_in": "r²SCAN", "starting_structure": "a calculated one from the Alexandria database"}, "values": {"sites": {"Ba": {"Vzz_1e21_V_per_m2": -11.4, "asymmetry": 0.37, "isotope": "137Ba", "quadrupole_coupling_size_MHz": 65.0, "highest_NQR_line_MHz": 33.2}, "Mg1": {"Vzz_1e21_V_per_m2": 2.72, "asymmetry": 0.05, "isotope": "25Mg", "quadrupole_coupling_size_MHz": 13.1, "highest_NQR_line_MHz": 3.92}, "Mg2": {"Vzz_1e21_V_per_m2": 1.86, "asymmetry": 0.45, "isotope": "25Mg", "quadrupole_coupling_size_MHz": 8.97, "highest_NQR_line_MHz": 2.6}, "Pt": {"Vzz_1e21_V_per_m2": 19.0, "asymmetry": 0.65, "Vzz_axis": "at 74° to its shortest bond (to Mg)"}}}, "ground_state": {"method": "r²SCAN", "program": "dft", "energy_above_hull_meV_per_atom": 43, "magnetic_order": "none"}, "notes_on_the_results": {"notes": ["By Löwdin's projections in the DFT code, Pt's d orbitals hold 9.38 electrons, and dxy + dx²−y² − (dxz + dyz)/2 − dz² is +0.02, with z along the axis of Vzz. These counts move charge from anions to cations, so they compare only between sites with like neighbours, and to about 0.03 electron. A positive imbalance makes Vzz more positive, but uneven p orbitals, which aren't counted, often outweigh it.", "The gradient at Pt is what is left of large parts that cancel.", "At Ba, Mg1 and Mg2, a coarser mesh of k-points may change the gradient by up to a quarter, or by 0.04 × 10²¹ V/m² where it is small."]}, "run_times": {"this_property": ["r²SCAN single point with electric field gradients (7 atoms, 2,304 k-points): 40 s on 16 vCPUs (Intel Xeon).", "r²SCAN single point with electric field gradients on a coarser k-mesh as a check (7 atoms, 1,080 k-points): 2.0 min on 4 vCPUs (Intel Xeon).", "r²SCAN single point (7 atoms, 480 k-points): 13 s on 16 vCPUs (AMD EPYC).", "Together these used 22 vCPU-minutes."]}}